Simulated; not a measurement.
{"title": "The resistivity that dilute H adds to Ir", "method": "Plane-wave PAW DFT in our DFT code, at 570 eV with a Fermi–Dirac smearing of 0.1 eV. In a small cell of 64 sites, r²SCAN relaxed each defect from one or more shaken starts with no symmetry, and the lowest end was searched for lower electronic and magnetic states in each functional but LAK, which is run without spin, and only where r²SCAN finds no moment. A moment that gains under 0.01 eV is dropped. That form, and up to two within 0.2 eV of it, were then relaxed with their symmetry held in a large cell of 216 sites at the crystal's own lattice, which chose between them. The resistivity is that of a lone defect in the infinite metal, to all orders in the large cell's self-consistent potential (on 3×3×3 k-points), and is averaged over its equivalent sites and orientations. One at.% is one defect for each 100 of the crystal's atoms. PBEsol, RPBE and LAK take the same structure, scaled to their own volume of the crystal. It's the cold, dilute limit, with no phonons, clusters or Kondo effect, and with no spin–orbit coupling unless that is named.", "our tests": "In our r²SCAN tests on about ten symmetric defects in six good metals, a denser mesh or a smearing of 0.04 eV changed the resistivity by at most 2%, and a cell of half the size by at most 4% (or 5% for one very weak scatterer). On 28 impurities' places, about twice as many fresh starts of the same kinds found nothing lower by more than about 0.01 eV, but other kinds of start often did. The functionals' spread is no bound on the error. Every guest between the sites also had a separate search, which began with it in a host atom's place. That found a lower form for about one in twelve, all in compounds, and their records give that form or tell of it. About half of all the guests between the sites also had a wider search in VASP, which led to a form lower than ours for about 4% of them, so some of the rest probably have one too. Where H, B, C, N, O, F, P, S, Cl or Ar stands for a host atom, it was also searched from farther off that site. That found a lower form or pair at about one site in five, as their records say. Other guests had that search only in a few roomy hosts. About 600 of the searched sites also had a wider search in VASP, which led to a still lower form or pair at about 4% of them, so some of the rest probably have one too.", "lab check": "This method passed its lab check on elemental metals. The main method differed from the measured residual resistivities of 67 solutes and vacancies, in 12 elemental metals, by 30% on average, where our limit for passing is 35%. The 6 vacancies were off by a factor of 1.6 on average (5 too high), and the 12 solutes in cobalt by a factor of 1.6 on average (11 too low). The worst was a magnetic solute, too low by a factor of 4.9 in r²SCAN, but within a quarter in three other functionals. The main method differed from 6 less certain values, among them Ru's only two, by a factor of 2.3 on average. We found no measurement for Rh, Ir or a compound.", "host": {"formula": "Ir", "structure": "fcc", "space group": "Fm-3m (225)", "a, b and c in r²SCAN, Å": [3.846, 3.846, 3.846]}, "defects": [{"defect": "H between the sites", "the added resistivity in the dilute limit, in µΩ·cm per at.%, as a mean over directions": {"r²SCAN": 0.213, "PBEsol": 0.211, "RPBE": 0.215, "LAK": 0.23}, "the methods' range, as % of their mean": 9, "that resistivity from the small cell, in r²SCAN": {"relaxed": 0.188, "relaxed, with spin–orbit coupling": 0.229}, "the relaxed defect, in r²SCAN": {"nearest atoms' distances from it, Å (and those of their sites in the perfect crystal)": ["6 Ir at 1.97 (1.92)"], "largest move of a host atom, Å": 0.04, "swelling of the crystal at a fixed number of sites, Å³, from the stress": 2.7, "Bader charge, e": -0.02}, "search": {"starts": 3, "of which ended in this form": 2, "next lowest ends, in r²SCAN": [{"eV higher, in the large cell": 0.16, "nearest atoms": {"Ir": 4}, "shortest distance, Å": 1.77}]}, "doubts": ["Some of these results are doubtful; see the notes after them."], "notes_on_the_results": {"doubts": ["Spin–orbit coupling, which these values lack, raises the small cell's by 22%."]}}, {"defect": "H bound to a vacancy on the Ir site", "the added resistivity in the dilute limit, in µΩ·cm per at.%, as a mean over directions": {"r²SCAN": 4.29, "PBEsol": 4.23, "RPBE": 4.28, "LAK": 4.45}, "the methods' range, as % of their mean": 5, "that resistivity from the small cell, in r²SCAN": {"relaxed": 4.13, "with the host's atoms left on their sites": 4.09, "relaxed, with spin–orbit coupling": 4.71}, "the relaxed defect, in r²SCAN": {"nearest atoms' distances from it, Å (and those of their sites in the perfect crystal)": ["3 Ir at 1.84 (1.84)"], "largest move of a host atom, Å": 0.04, "distance from the site's middle, Å": 1.27, "swelling of the crystal at a fixed number of sites, Å³, from the stress": -3.8, "Bader charge, e": -0.07}, "search": {"starts": 4, "of which ended in this form": 4}}], "where it sits": {"about": "Each place's energy over the lowest one's, in eV, with any host atom that it replaces returned to the crystal. Vibrations are left out, and this doesn't say how much dissolves.", "between the sites": {"r²SCAN": 0.0, "PBEsol": 0.0, "RPBE": 0.0}, "bound to a vacancy on the Ir site": {"r²SCAN": 0.52, "PBEsol": 0.85, "RPBE": 0.59}}, "series": ["The resistivity of H between the sites in conductors for wiring", "The resistivity of foreign atoms between the sites of Ir", "The resistivity of H in place of an atom in conductors for wiring", "The resistivity of foreign atoms on the Ir site of Ir"], "structures, in r²SCAN": {"crystal": {"primitive vectors, Å": [[0.0, 1.9228, 1.9228], [1.9228, 0.0, 1.9228], [1.9228, 1.9228, 0.0]], "atoms, Å": ["Ir 0 0 0"], "supercell, in primitive vectors": [[6, 0, 0], [0, 6, 0], [0, 0, 6]]}, "H between the sites": {"place in the crystal, Å": [1.923, 1.923, 1.923], "nearest atoms, from there": ["H 0 0 0", "Ir 0 0 -1.967", "Ir 0 -1.967 0", "Ir 1.967 0 0", "Ir -1.967 0 0", "Ir 0 1.967 0", "Ir 0 0 1.967", "Ir -1.93 -1.93 -1.93", "Ir 1.93 1.93 -1.93", "Ir 1.93 -1.93 1.93", "Ir 1.93 1.93 1.93", "Ir -1.93 -1.93 1.93", "Ir -1.93 1.93 -1.93", "Ir -1.93 1.93 1.93", "Ir 1.93 -1.93 -1.93"]}, "H bound to a vacancy on the Ir site": {"place in the crystal, Å": [0.0, 0.0, 0.0], "nearest atoms, from there": ["H 0.732 0.732 0.732", "Ir -1.893 -1.893 0", "Ir -1.893 0 -1.893", "Ir 0 -1.893 -1.893", "Ir -0.007 -1.91 1.901", "Ir -0.007 1.901 -1.91", "Ir -1.91 -0.007 1.901", "Ir -1.91 1.901 -0.007", "Ir 1.901 -0.007 -1.91", "Ir 1.901 -1.91 -0.007", "Ir 1.912 1.912 -0.034", "Ir 1.912 -0.034 1.912", "Ir -0.034 1.912 1.912", "Ir -3.82 -0.001 -0.001", "Ir -0.001 -3.82 -0.001", "Ir -0.001 -0.001 -3.82", "Ir -0.007 -0.007 3.826", "Ir -0.007 3.826 -0.007", "Ir 3.826 -0.007 -0.007"]}}, "run_times": ["r²SCAN relaxation of the perfect crystal in our DFT code (1 atoms): 4 s on 8 vCPUs (AMD EPYC).", "r²SCAN relaxations from several starts, without symmetry, in our DFT code, 2 runs (64 to 65 atoms): 1,525 to 1,535 s each on 16 vCPUs (AMD EPYC).", "r²SCAN relaxation in our DFT code, 3 runs (216 to 217 atoms): 135 to 453 s each on 16 vCPUs (AMD EPYC).", "r²SCAN search for lower electronic states in our DFT code, 2 runs (64 to 65 atoms): 841 to 972 s each on 16 vCPUs (AMD EPYC).", "PBEsol stresses of the perfect crystal, for its volume, in our DFT code (1 atoms): 7 s on 8 vCPUs (AMD EPYC).", "PBEsol search for lower electronic states in our DFT code, 2 runs (64 to 65 atoms): 419 to 496 s each on 16 vCPUs (AMD EPYC).", "RPBE stresses of the perfect crystal, for its volume, in our DFT code (1 atoms): 7 s on 8 vCPUs (AMD EPYC).", "RPBE search for lower electronic states in our DFT code, 2 runs (64 to 65 atoms): 367 to 538 s each on 16 vCPUs (AMD EPYC).", "r²SCAN residual resistivity in our DFT code, 5 runs (64 to 217 atoms): 66 to 664 s each on 16 vCPUs (AMD EPYC).", "PBEsol residual resistivity in our DFT code, 2 runs (216 to 217 atoms): 339 to 549 s each on 16 vCPUs (AMD EPYC).", "RPBE residual resistivity in our DFT code, 2 runs (216 to 217 atoms): 380 to 458 s each on 16 vCPUs (AMD EPYC).", "LAK stresses of the perfect crystal, for its volume, in our DFT code (1 atoms): 8 s on 8 vCPUs (AMD EPYC).", "LAK residual resistivity in our DFT code, 2 runs (216 to 217 atoms): 360 to 693 s each on 16 vCPUs (AMD EPYC).", "r²SCAN+SOC residual resistivity in our DFT code, 2 runs (64 to 65 atoms): 422 to 674 s each on 16 vCPUs (AMD EPYC).", "r²SCAN single point on the perfect supercell in our DFT code, 2 runs (64 to 216 atoms): 8 to 32 s each on 16 vCPUs (AMD EPYC).", "PBEsol single point on the perfect supercell in our DFT code (216 atoms): 30 s on 16 vCPUs (AMD EPYC).", "RPBE single point on the perfect supercell in our DFT code (216 atoms): 29 s on 16 vCPUs (AMD EPYC).", "r²SCAN stresses of the perfect crystal, for its volume, in our DFT code (1 atoms): 6 s on 8 vCPUs (AMD EPYC)."]}